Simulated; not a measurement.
{"formula": "Zr2Ti4N3S3", "space_group": "C2/c", "property": "Bader charges", "method": {"name": "r²SCAN, with Bader's analysis of the density", "program": "our DFT code", "known_error": "In our tests on over 100 crystals, our DFT code's and VASP's mean charges of an element differed by 0.01 e in the median, and by about 0.3 e at most, in perchlorates, where our DFT code's match a calculation with all the electrons."}, "notes": ["A Bader charge is not an oxidation state: in a salt it's usually smaller, and in an alloy it also counts how the atoms share the space.", "Our own script averages the atoms' charges, and gives any maximum of the density on a bond between two like atoms of a non-metal or metalloid to those atoms.", "Electrons between the atoms, as in an electride, count as an atom's unless the density has a maximum there."], "values": {"mean_charges_e": {"Zr": 1.8, "Ti": 1.57, "N": -1.94, "S": -1.36}, "mean_basin_volumes_Å3": {"Zr": 12.1, "Ti": 9.2, "N": 12.3, "S": 20.0}}, "structure": {"cell": {"a": 9.83, "b": 5.674, "c": 11.795, "beta": 106.07}, "sites": [["Zr", "8f", 0.0503, 0.0835, 0.8991], ["Ti", "8f", 0.1142, 0.419, 0.0921], ["Ti", "8f", 0.2183, 0.4154, 0.4079], ["N", "4c", 0.25, 0.25, 0], ["N", "8f", 0.0859, 0.2582, 0.5], ["S", "4e", 0, 0.5653, 0.25], ["S", "8f", 0.1759, 0.0929, 0.2501]], "relaxed_in": "r²SCAN", "starting_structure": "a calculated one from the Open Quantum Materials Database"}, "ground_state": {"method": "r²SCAN", "program": "our DFT code", "energy_above_hull_meV_per_atom": 113, "magnetic_order": "none"}, "run_times": {"this_property": ["Our DFT code, r²SCAN single point with Bader charges (24 atoms, 288 k-points): 37 s on 16 vCPUs (Intel Xeon)."]}}